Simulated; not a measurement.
{"series": "CH2C(C)CHC* → CH2CCHC* + C* on Ru(0001)", "what_changes": "the layer that covers the face", "about": "These values are gathered from the members' own records, and the series may have further members that aren't given here. A pair of members is compared in the methods that have both. The methods disagree on it if two put it in opposite orders, each by more than any stated margin, and it's otherwise too close to tell if one is within that margin. Signs are counted likewise. A percentage is null where the mean size is within the margin. Agreement between methods doesn't show that they're right.", "quantities": [{"quantity": "the top above the reactants, in eV", "methods_and_checks": ["Plane-wave PAW DFT. rev-vdW-DF2 made the structures and vibrations, from starts that learned potentials proposed, and r²SCAN+rVV10, optB88-vdW and RPBE are single points on those structures. optB88-vdW is close kin to rev-vdW-DF2, so their agreement shows little. RPBE has no dispersion, so it binds large fragments too weakly, to the slab and to each other. A star marks what is adsorbed. Energies are electronic, with no zero-point energy unless they say so. PET-MAD ran with D3 dispersion. A covered cell keeps its whole layer, and no barrier to getting through that is counted. Against 15 barriers of small molecules on Ru, Rh, Ir and NiAl, derived from measurements (three are those of functionals that match molecular beams, one of them RPBE), the mean absolute error was 0.41 eV (46% of the mean size) in rev-vdW-DF2, 0.50 (55%) in r²SCAN+rVV10, 0.35 (39%) in optB88-vdW and 0.16 (18%) in RPBE. On average rev-vdW-DF2 put the 7 from the gas 0.56 eV (77%) too low, the 5 splittings on the surface 0.29 eV (31%) too low and the 3 recombinations 0.28 eV (22%) too high. In rev-vdW-DF2, 29 differences between them of over 0.2 eV (0.87 on average) were 58% off, and 86% had the right sign. So rev-vdW-DF2 missed our pass mark (0.2 eV and 25%, with differences under 50% off and 85% right in sign). RPBE met it. Trends between faces are barely tested. No measured case had a halogen, a precursor or a large ligand, or was on Mo or a silicide. That check is of clean faces. Among spectators only two values were checked, water's binding among O on Ru and CO's barrier to burning among O on Rh (with 0.44 of a layer, against the measured 0.5), and the mean absolute error was 0.18 eV (20% of the mean size) in rev-vdW-DF2, 0.33 (37%) in r²SCAN+rVV10, 0.18 (21%) in optB88-vdW and 0.27 (30%) in RPBE. These are too few for a pass."], "members": [{"member": "none", "rev-vdW-DF2": 1.48, "r²SCAN+rVV10": 1.55, "optB88-vdW": 1.52, "RPBE": 1.54}, {"member": "O*, 10 in the cell, or 9.8 a nm²", "note": "Its own record lists doubts. ", "rev-vdW-DF2": 1.98, "r²SCAN+rVV10": 2.08, "optB88-vdW": 2.03, "RPBE": 2.09}], "agreement": {"margin": 0.05, "all methods but RPBE": {"on_each_member's_sign": {"agree": 2, "disagree": 0}, "on_each_pair's_order": {"agree": 1, "disagree": 0}}, "all methods": {"on_each_member's_sign": {"agree": 2, "disagree": 0}, "on_each_pair's_order": {"agree": 1, "disagree": 0}}, "r²SCAN+rVV10 against rev-vdW-DF2": {"on_each_member's_sign": {"agree": 2, "disagree": 0}, "on_each_pair's_order": {"agree": 1, "disagree": 0}, "mean_difference": 0.085, "mean_absolute_difference_as_percent_of_the_mean_size": 4.9, "mean_absolute_difference_in_changes_between_members_as_percent_of_their_mean_size": 6.0}, "optB88-vdW against rev-vdW-DF2": {"on_each_member's_sign": {"agree": 2, "disagree": 0}, "on_each_pair's_order": {"agree": 1, "disagree": 0}, "mean_difference": 0.045, "mean_absolute_difference_as_percent_of_the_mean_size": 2.6, "mean_absolute_difference_in_changes_between_members_as_percent_of_their_mean_size": 2.0}, "RPBE against rev-vdW-DF2": {"on_each_member's_sign": {"agree": 2, "disagree": 0}, "on_each_pair's_order": {"agree": 1, "disagree": 0}, "mean_difference": 0.085, "mean_absolute_difference_as_percent_of_the_mean_size": 4.9, "mean_absolute_difference_in_changes_between_members_as_percent_of_their_mean_size": 10.0}}}]}